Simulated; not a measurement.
{"formula": "Sr4NF5", "space_group": "Immm", "property": "lattice thermal conductivity", "of": {"temperature_K": 300}, "method": {"name": "the phonons' Boltzmann equation with three-phonon, four-phonon and isotope scattering, and wave-like tunnelling between branches, on forces from r²SCAN", "program": "The DFT code, phono3py 4.13 and FourPhonon 1.3, with our own scripts for the force constants", "known_error": "In our test of r²SCAN near 300 K on 44 crystals that are bonded in three dimensions, it lay typically 13% above single crystals' measured values and 50% above polycrystals', and one in ten was off by a factor of 2."}, "notes": ["The crystal is taken as perfectly ordered, and any mixing of its elements on one kind of site, as in a solid solution, would usually lower the conductivity, and greatly if their masses differ widely.", "The conductivity is a mean over directions, for the perfect lattice as it is at 0 K, whether or not that survives to this temperature.", "The force constants were fitted to the forces in 128 randomly displaced supercells, with Born charges found by perturbation theory with r²SCAN.", "The strongest bonds set the cubic forces' share, which says little of a loosely held atom.", "The carriers' medians are weighted by the heat that each mode carries, and that of the free path needn't be the product of the other two. These medians follow whichever modes still carry the heat, so more scattering can raise them.", "The carriers' speed along a direction is only its part that way, and the figures that name no direction are of the mean.", "Branches are counted from the lowest at each wavevector.", "The phonons' mesh has 1,350 wavevectors, and a listed mode's share of the heat is that of all its equivalent wavevectors together. The modes nearest Γ also stand for the longer waves that the mesh misses, so their shares, and those of the lowest frequencies, depend on the mesh.", "Tunnelling between branches is in the conductivity, and is left out of the shares of the heat and of the medians.", "An element's sites are numbered in the order in which the structure lists them.", "Wavevectors q are in the reciprocal axes of the conventional cell.", "The remaining notes are on the crystal's structure and ground state.", "The gap of a halide in r²SCAN is typically 25 to 35% too narrow, by our tests."], "values": {"conductivity_W_per_m_K": 3.3, "conductivity_by_axis_W_per_m_K": {"a": 5.0, "b": 2.5, "c": 2.4}, "isotopically_pure_conductivity_W_per_m_K": 3.3, "conductivity_in_100_nm_grains_W_per_m_K": 2.5, "conductivity_by_axis_within_one_100_nm_grain_W_per_m_K": {"a": 3.9, "b": 2.0, "c": 1.6}, "frequency_below_which_heat_is_carried_in_100_nm_grains_cm-1": {"50%": 75, "90%": 199}, "percent_of_heat_by_the_lowest_three_branches_in_100_nm_grains": 56, "lattice_thermal_diffusivity_mm2_per_s": 1.6, "isochoric_heat_capacity_MJ_per_m3_K": 2.06, "heat_carriers": {"median_free_path_nm": 14, "median_speed_km_per_s": 2.3, "median_lifetime_ps": 6.6, "percent_of_heat_capacity_that_carries_half_the_heat": 1.7}, "heat_carriers_along_the_best_direction": {"median_speed_km_per_s": 2.0, "median_lifetime_ps": 4.5, "percent_of_heat_capacity_that_carries_half_the_heat": 2.0}, "heat_carriers_along_the_worst_direction": {"median_speed_km_per_s": 1.9, "median_lifetime_ps": 12, "percent_of_heat_capacity_that_carries_half_the_heat": 0.25}, "frequency_below_which_heat_is_carried_cm-1": {"50%": 59, "90%": 172}, "percent_of_heat_by_frequency_cm-1": {"0 to 50": 43, "50 to 100": 29, "100 to 150": 16, "150 to 200": 6, "200 to 250": 2, "250 to 300": 1, "over 300": 4}, "percent_of_heat_by_branch": {"1": 25, "2": 23, "3": 19, "4": 4, "5": 3, "6": 3, "7 to 30": 25}, "modes_that_carry_the_most_heat": [{"branch": 2, "at": "q = (0, 0, 1/5)", "equivalent_wavevectors": 2, "frequency_cm-1": 14, "speed_km_per_s": 2.8, "lifetime_ps": 220, "percent_of_heat": 3.2}, {"branch": 1, "at": "q = (1/15, 0, 0)", "equivalent_wavevectors": 2, "frequency_cm-1": 16, "speed_km_per_s": 2.8, "lifetime_ps": 150, "percent_of_heat": 2.8}, {"branch": 3, "at": "q = (1/15, 0, 1/5)", "equivalent_wavevectors": 4, "frequency_cm-1": 39, "speed_km_per_s": 5.1, "lifetime_ps": 26, "percent_of_heat": 2.4}, {"branch": 3, "at": "q = (1/15, 0, 0)", "equivalent_wavevectors": 2, "frequency_cm-1": 31, "speed_km_per_s": 5.3, "lifetime_ps": 30, "percent_of_heat": 1.9}, {"branch": 2, "at": "q = (1/15, 1/9, 0)", "equivalent_wavevectors": 4, "frequency_cm-1": 23, "speed_km_per_s": 2.9, "lifetime_ps": 51, "percent_of_heat": 1.5}, {"branch": 1, "at": "q = (1/15, 1/9, 0)", "equivalent_wavevectors": 4, "frequency_cm-1": 20, "speed_km_per_s": 2.5, "lifetime_ps": 61, "percent_of_heat": 1.5}, {"branch": 2, "at": "q = (1/15, 1/9, 1/5)", "equivalent_wavevectors": 8, "frequency_cm-1": 26, "speed_km_per_s": 2.8, "lifetime_ps": 30, "percent_of_heat": 1.4}, {"branch": 3, "at": "q = (1/15, 1/9, 1/5)", "equivalent_wavevectors": 8, "frequency_cm-1": 45, "speed_km_per_s": 4.6, "lifetime_ps": 9.2, "percent_of_heat": 1.3}], "heat_capacity_weighted_anharmonic_linewidth_percent_of_frequency": 3.2, "cubic_forces_at_classical_thermal_displacements_percent_of_harmonic": 21, "four_phonon_percent_of_heat_carrying_phonons_scattering": 11, "tunnelling_percent_of_conductivity": 9}, "structure": {"cell": {"a": 3.83, "b": 6.911, "c": 13.819}, "sites": [["Sr", "4g", 0, 0.2524, 0], ["Sr", "4i", 0, 0, 0.3065], ["N", "2c", 0.5, 0.5, 0], ["F", "2b", 0, 0.5, 0.5], ["F", "8l", 0, 0.2699, 0.1772]], "relaxed_in": "r²SCAN", "starting_structure": "a calculated one from the Alexandria database"}, "ground_state": {"method": "r²SCAN", "program": "dft", "energy_above_hull_meV_per_atom": 54, "magnetic_order": "none"}, "notes_on_the_results": {"notes": ["The conductivity would be 12% higher without four-phonon scattering, and unchanged in the relaxation-time approximation.", "Our own correction for the longest sound waves, which phono3py's mesh samples poorly, gives 9% of the conductivity.", "The grains' walls are taken to scatter every phonon. The conductivity in grains includes 0.29 W/(m K) of tunnelling, which was calculated again with the walls' scattering added to the modes' widths. The values by axis within one grain include tunnelling.", "Tunnelling isn't calculated again for the mean values without four-phonon scattering and with one isotope of each element, but is held at 0.28 W/(m K).", "By the fitted force constants, the lowest optical mode at Γ is 87 cm⁻¹, with 72% of its kinetic energy on Sr (46% on Sr1 and 26% on Sr2) and 28% on F (28% on F2); and the lowest mode of the waves that double the cell, at the zone-boundary point q = (0, 0, 1), is 35 cm⁻¹, moving the atoms mostly along b, with 72% of its kinetic energy on Sr (58% on Sr2 and 14% on Sr1) and 28% on F (28% on F2). Under 40 cm⁻¹ the fit can be off by tens of cm⁻¹, and can hide a weak instability. A mode can be low because its atoms are heavy, so these shares needn't show which atom is held most loosely.", "A separate calculation of its harmonic spectrum, by frozen waves, found no imaginary mode at its own wavevectors."]}, "run_times": {"this_property": ["Drawing of randomly displaced supercells: 2 s on 4 vCPUs (AMD EPYC).", "r²SCAN single point, 68 runs: from 8 s (50 atoms, 6 k-points) to 31 s (50 atoms, 24 k-points) on 16 vCPUs, summing to 15 min.", "r²SCAN single point, 64 runs: from 10 s (30 atoms, 2×2×2 k-mesh) to 28 s (40 atoms, 2×2×2 k-mesh) on 4 vCPUs, summing to 18 min.", "r²SCAN DFPT permittivity and Born charges with their ground state (10 atoms, 80 k-points, further k-points of its own for the field's response): 20 s on 16 vCPUs (AMD EPYC).", "phono3py and FourPhonon, phonon Boltzmann transport with three-phonon scattering and randomly sampled four-phonon processes, after a fit of force constants to given forces (10 atoms, 1,350 three-phonon q-points): 8.8 min on 16 vCPUs (AMD EPYC).", "Together these used 7.6 vCPU-hours."]}}